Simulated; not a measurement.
{"defect": "a dangling bond on Ga, backed by three N", "passivant": "Zn in place of the Ga", "place": "0.7 Å into the GaN from interface 1, the Ga face, (0001), of GaN under SiO₂", "stack": "SiO₂ on the polar faces of GaN", "series": ["one dangling bond's passivants (at H155, a dangling bond on Ga, backed by three N) in a stack of SiO₂ on the polar faces of GaN, by the passivant", "Zn in place of the Ga on the dangling bonds in a stack of SiO₂ on the polar faces of GaN"], "model": "The clean cell has 266 atoms and is 11.5 × 11.5 Å in the plane. It repeats 12 Å of GaN and 13 Å of amorphous SiO₂, with no vacuum. In the plane the GaN has r²SCAN's lattice constant (a = 3.184 Å). The film is one small, fully bonded network of about 2.3 g/cm³, which stands in for the glass. Interface 1 has 12 Ga–O bonds to the film. Interface 2 has seven N–Si and four N–Ga bonds to the film, with four Ga atoms in the film beside it. Both faces' bonding was chosen by counting electrons, to fill every bond and to offset the crystal's polarisation. The cell has one threefold Ga atom and three threefold O atoms. The cell is one of 48 networks that were annealed by switching bonds under a model of springs, with six H atoms on chosen sorts of site. The learned potential PET-MAD relaxed the lowest, and r²SCAN chose among eight for a low energy, a clean gap, a small field in the channel and a usual density. The cell was aged until 47 anneals and pushes with PET-MAD proposed nothing that r²SCAN put 0.01 eV lower. r²SCAN then relaxed its atoms and its period. A real interface has many local structures, and this is only one.", "method": "Plane-wave PAW DFT in our DFT code, with waves that fade out about a cutoff of 510 eV and end at 561, the one k-point (¼, ¼, ¼) and 0.01 eV of Gaussian smearing. The meta-GGA r²SCAN and the screened hybrid HSE06 each relaxed all the atoms, at a fixed lattice. The learned potential PET-MAD, which knows no charge, relaxed 12 starts of the bare defect and 17 with the passivant, and proposed their forms. Rough neutral single points, and then the relaxed states' orbitals, suggested which charges could be stable with the Fermi level between about -1.0 and 4.8 eV on HSE06's scale below. No charge past ±4 was tried, nor past ±2 in a cell that differs from the clean one only by an O atom or an added H. r²SCAN relaxed the likeliest forms, and any that were built by rule, with the charge +1, 0 or −1 when bare and +2, +1 or 0 with the passivant. HSE06 relaxed the lowest of them, and further starts. Each charge's lowest state was then solved again with a free spin and a search for lower electronic states. A charge counts only if it stays at the defect, and its periodic images are removed by this study's own solution of Komsa and Pasquarello's model for layered dielectrics. The single points are only of the charges that HSE06 holds. So small a cell can't show a shallow level. A layer's band edges are calculated apart, in the same functional on a k-mesh, and lined up by the potential at its inner atoms. They are the bulk material's, and lack a thin layer's confinement, though a monolayer's are those of the lone sheet. A crystal's have r²SCAN's shift from spin–orbit coupling, which nothing else has, and a glass's lie in the tails of its bands. No energy has vibrations or temperature.", "known_errors": "Against 10 measured activation energies of H₂'s reaction with dangling bonds and of the H's loss, with zero-point terms, HSE06 was 0.35 eV off on average (16% of their size). That missed our marks, but beat predicting no change between like cases. The others' mean misses were: HISS 0.36 eV (17%), r²SCAN 0.39 eV (18%). At the Si and Ge of a channel, its barriers counted from H₂ in the gas were on average 0.33 eV too low (21%), and its energies to free an H atom 0.48 eV too high (18%). Some of the measured barriers count from H₂ dissolved in the oxide, which could move that first error by 0.1 eV (6%) either way. Those are all in Si, SiGe, SiC or SiO₂, and no other material's, passivant's or step's energy was checked. r²SCAN's anharmonic X–H stretches were on average 2.6% from 12 measured ones, some of them on free surfaces. That failed our check, as it did no better between like cases than predicting no change. Against 10 measured levels of dangling bonds at Si and SiC under SiO₂, HSE06 was 0.58 eV off on average (28% of the gap). That failed our check, as it did no better between like cases than predicting no change. On Si its +1/0 levels were on average 0.31 eV too low (28%), and its 0/−1 levels 0.13 eV too high (12%). On SiC those of a C adatom over a second-layer C, which may not be the measured centre, were 2.01 eV too high (62%). On the hollow site, which was tried afterwards, its +1/0 level was 0.43 eV too low (13%), and its 0/−1 level 0.92 eV too high (28%). Against 46 measured levels of main-group defects in bulk crystals, placed in the middle of such stacks' channels, HSE06 gave a value for 43, and was 0.13 eV off on average (7% of the gap). That missed our marks, but beat predicting no change between like cases. Against 24 measured levels of transition metals placed likewise, HSE06 was 0.18 eV off on average (13% of the gap). That passed our check. Against 9 measured levels in insulators, which are less surely assigned, HSE06 gave a value for 7, and was 0.54 eV off on average (8% of the insulator's calculated gap), mostly too low. That missed our marks, but beat predicting no change between like cases. Against 36 measured valence offsets at insulators, HSE06 was 0.73 eV off on average (36% of their size), mostly too low. That missed our marks, but beat predicting no change between like cases. HSE06's isotropic hyperfine couplings were a median of 22% from 9 measured ones. That missed our marks, but beat predicting no change between like cases. This stack's HSE06 barrier for holes from GaN into amorphous SiO₂, at its (0001) face, is 1.16 eV (53%) under the median of 4 laboratories' measurements, which span 1.4 eV. This stack's HSE06 barrier for holes from GaN into amorphous SiO₂, at its (000-1) face, is 1.60 eV (60%) under the median of 2 laboratories' measurements, which span 1.1 eV. This stack's HSE06 barrier for electrons from GaN into amorphous SiO₂, at its (0001) face, is 0.31 eV (11%) over one laboratory's measurement. This stack's HSE06 barrier for electrons from GaN into amorphous SiO₂, at its (000-1) face, is 1.10 eV (52%) over one laboratory's measurement. A 4×4 k-mesh moved r²SCAN's formation energies of seven defects by up to 0.03 eV (about 1%) in a stack on Si that is 12 Å wide, and a Si vacancy's by 0.18 eV (about 5%) in one of 11 Å. The search for forms had one round unless the method says two, and it can miss a lower one, above all in a glass. After one round, a harder search put some charge over 0.1 eV lower in r²SCAN in 18 of 70 random defects, by 0.55 eV on average (19% of those formation energies) and up to 1.3. After two, a third round did so in 8 of 50 others, by 0.47 eV on average (23% of those formation energies) and up to 1.0. A state with fewer than two unpaired electrons had our DFT code's light search for lower electronic states, and its standard one lowered none of 180 such states. In 139 defects, VASP's r²SCAN levels on the same structures differed by 0.02 eV on average (0.8% of the first layer's HSE06 gap). In 73 cases drawn at random, a wider search from another seed found a passivated form over 0.1 eV lower in r²SCAN for 21, by up to 3.44 eV (74% of its binding energy). In 69 cases, VASP's r²SCAN binding energy on the same structures differed by 0.03 eV on average (0.5%).", "notes": ["Bare: At a level outside the gap of GaN, one of the two charges would in time give its carrier to those bands. It stays at the defect here, since this thin cell's gap is wider or its own atoms hold it.", "With the passivant: Other charges were tried only in r²SCAN, which gave none that HSE06 took up. This cell can't show a shallow level."], "conventions": "Edges, levels and orbitals count from each functional's own valence edge of GaN, where that layer comes nearest to the bare defect. A built-in field makes that edge vary with depth, which moves any energy that changes the charge. A binding energy is what it takes to remove the passivant, and a reaction energy is negative where passivation gives energy off. A solid element has its r²SCAN structure, a dense k-mesh, and no spin unless it's Cr, Mn, Fe, Co or Ni. A hybrid's energy for a metal is a doubtful zero, as the program often warned there of an unstable state, and its search lowered Co and Ni by 0.1 to 0.3 eV an atom. An energy at an edge or at mid-gap has the Fermi level there in GaN, and each defect in its lowest held charge. Atoms keep their numbers in the clean stack, added ones follow those, and z runs across the layers. Each near atom is at its periodic image nearest the defect, so a bond may cross the cell's edge. An IAO charge is an atom's charge in our DFT code's intrinsic atomic orbitals.", "band_edges_eV": {"HSE06": {"GaN": {"valence": 0.0, "conduction": 3.21}, "amorphous SiO₂": {"valence": -1.03, "conduction": 6.44}}, "HISS": {"GaN": {"valence": 0.0, "conduction": 4.06}, "amorphous SiO₂": {"valence": -1.33, "conduction": 7.21}}, "TASK": {"GaN": {"valence": 0.0, "conduction": 3.11}, "amorphous SiO₂": {"valence": -0.91, "conduction": 7.58}}, "r²SCAN": {"GaN": {"valence": 0.0, "conduction": 2.36}, "amorphous SiO₂": {"valence": -0.76, "conduction": 5.6}}, "G₀W₀ from HSE06, in the bulk crystal, on HSE06's scale, with no like correction to the defect's levels": {"known_error": "G₀W₀'s edges aren't shown to be better than the hybrids'. It has no vertex terms or vibrations, its gap of Si is 1.41 eV, or 26% over the 1.12 measured at room temperature, and a start from r²SCAN made seven crystals' gaps 6 to 15% narrower.", "GaN": {"valence": -0.8, "conduction": 3.11}}}, "reaction_energy_at_mid-gap_eV": {"exchanging atoms with hcp Zn and α-Ga": {"HSE06": 0.63, "HISS": 0.53, "r²SCAN": 0.52}}, "effect on the gap of GaN": {"bare, it has a deep level in the gap; with the passivant, it is neutral across the gap": ["HSE06", "HISS", "r²SCAN"]}, "lowest_held_charges_as_the_Fermi_level_rises_through_that_gap": {"bare": {"HSE06": ["+1", "0"], "HISS": ["+1", "0"], "TASK": ["+1", "0"], "r²SCAN": ["+1", "0"]}, "passivated": {"HSE06": ["0"], "HISS": ["0"], "r²SCAN": ["0"]}}, "charge_transition_levels_eV": {"bare": {"+1/0": {"HSE06": 3.0, "HISS": 3.48, "TASK": 2.44, "r²SCAN": 2.31}, "0/−1": {"HSE06": 3.76, "HISS": 4.41, "TASK": 3.53, "r²SCAN": 3.07}}, "passivated": "No deep level was found."}, "agreement_of_the_functionals": {"all_give_the_reaction_with_the_elements_one_sign": true, "all_give_one_effect_on_the_gap": true}, "bare_at_mid-gap_in_HSE06": [{"charge": "+1", "net_spin_moment_mu_B": 0, "atoms": [{"atom": "Ga141", "bonds_angstrom": {"N125": 1.851, "N123": 1.861, "N126": 1.874}, "bond_angles_degrees": [115.2, 116.8, 118.6], "iao_charge": 0.98, "iao_charge_in_the_clean_stack": 0.65}], "largest_move_of_a_host_atom_angstrom": {"within 5 Å": 0.41, "beyond": 0.13}, "included_correction_for_periodic_images_eV": 0.12}], "passivated_in_HSE06": [{"charge": "0", "net_spin_moment_mu_B": 0, "atoms": [{"atom": "Zn267", "bonds_angstrom": {"N125": 1.943, "N123": 1.961, "N126": 1.969}, "bond_angles_degrees": [113.6, 114.0, 114.3], "iao_charge": 1.48}, {"atom": "Ga136", "bonds_angstrom": {"N129": 1.874, "N122": 1.892, "N121": 1.899}, "bond_angles_degrees": [113.5, 116.7, 119.5], "iao_charge": 0.97, "iao_charge_in_the_clean_stack": 0.96}, {"atom": "O153", "bonds_angstrom": {"Si185": 1.631, "Ga150": 1.841}, "bond_angles_degrees": [115.0], "iao_charge": -0.86, "iao_charge_in_the_clean_stack": -0.81}, {"atom": "Ga149", "bonds_angstrom": {"N123": 1.852, "N133": 1.89, "N135": 1.891}, "bond_angles_degrees": [114.4, 116.6, 118.8], "iao_charge": 0.96, "iao_charge_in_the_clean_stack": 0.98}, {"atom": "O152", "bonds_angstrom": {"Si201": 1.604, "Ga148": 1.813}, "bond_angles_degrees": [123.7], "iao_charge": -0.88, "iao_charge_in_the_clean_stack": -0.81}], "new_bonds_angstrom": {"N123–Zn267": 1.96, "N125–Zn267": 1.94, "N126–Zn267": 1.97}, "broken_bonds_angstrom": {"Ga136–O153": 2.9, "Ga149–O152": 3.22}, "largest_move_of_a_host_atom_angstrom": {"within 5 Å": 0.89, "beyond": 0.51}, "included_correction_for_periodic_images_eV": 0.0, "near_atoms_angstrom": {"Zn267": [0.0, 0.0, 0.0], "N125": [1.37, -1.31, -0.43], "N123": [-1.8, -0.53, -0.57], "N126": [0.49, 1.85, -0.47], "Ga110": [1.34, -1.29, -2.36], "Ga111": [0.45, 1.77, -2.41], "N96": [0.02, -0.01, -3.07], "Ga108": [-1.76, -0.53, -2.49], "Ga142": [-0.83, 3.0, 0.35], "Ga143": [3.03, -0.8, 0.42], "Ga149": [-3.09, 0.73, -0.11], "Ga138": [0.85, -3.06, 0.22], "Ga148": [-2.25, -2.26, 0.12], "Ga144": [2.25, 2.32, -0.08], "O154": [-0.61, 2.47, 2.07], "O152": [-2.28, -1.69, 1.84], "O219": [1.1, 0.8, 3.23], "N135": [-2.58, 2.52, -0.43], "N122": [-0.93, -3.57, -0.47], "N121": [-0.38, 4.84, -0.27], "Si201": [-3.58, -1.76, 2.78], "N133": [-4.89, 0.23, -0.39], "Ga150": [-3.87, 3.85, 0.15], "Ga136": [-1.35, -5.37, -0.1], "O153": [-3.13, 4.33, 1.77], "N129": [-3.53, 5.61, -0.61], "Si185": [-4.14, 5.14, 2.77]}}], "higher_forms_with_the_passivant": {"charge 0": {"HSE06": [{"eV_higher": 0.09, "net_spin_moment_mu_B": 0, "new_bonds_angstrom": {"N123–Zn267": 1.94, "N125–Zn267": 1.93, "N126–Zn267": 1.95}}], "r²SCAN": [{"eV_higher": 0.06, "net_spin_moment_mu_B": 0, "new_bonds_angstrom": {"N123–Zn267": 1.94, "N125–Zn267": 1.93, "N126–Zn267": 1.95}}]}}, "charges_tried_and_not_held_with_the_passivant": {"r²SCAN": {"+2": "a hole lay in the stack's own filled states, wholly or in part", "+1": "a hole lay in the stack's own filled states, wholly or in part"}}, "run_times": ["r²SCAN relaxation in our DFT code, 6 runs (265 to 266 atoms): 59 to 229 s each on 16 vCPUs (AMD EPYC).", "search of the defect's forms with the learned potential PET-MAD, 2 runs (265 atoms): 118 to 240 s each on 16 vCPUs (AMD EPYC, Intel Xeon).", "r²SCAN single point with a search for lower states in our DFT code, 4 runs (265 to 266 atoms): 127 to 326 s each on 16 vCPUs (AMD EPYC).", "r²SCAN rough single points on the proposed forms in our DFT code, 4 runs (265 atoms): 29 to 178 s each on 16 vCPUs (AMD EPYC, Intel Xeon, Intel Xeon 6975P-C).", "HSE06 relaxation in our DFT code (266 atoms): 371 s on 16 vCPUs (AMD EPYC).", "HSE06 single point with a search for lower states in our DFT code, 4 runs (265 to 266 atoms): 37 to 43 s each on one H200.", "HSE06 relaxation in our DFT code, 3 runs (265 atoms): 15 to 24 s each on one H200.", "HISS single point with a search for lower states in our DFT code, 4 runs (265 to 266 atoms): 54 to 93 s each on one H200.", "TASK single point with a search for lower states in our DFT code, 4 runs (265 to 266 atoms): 142 to 453 s each on 16 vCPUs (AMD EPYC).", "r²SCAN relaxation in our DFT code, 8 runs (265 to 266 atoms): 11 to 21 s each on one H100.", "r²SCAN single point with a search for lower states in our DFT code (265 atoms): 13 s on one H100.", "HSE06 relaxation in our DFT code, 2 runs (265 atoms): 16 to 17 s each on one H100.", "HSE06 single point with a search for lower states in our DFT code (265 atoms): 47 s on one H100.", "HISS single point with a search for lower states in our DFT code (265 atoms): 78 s on one H100."]}